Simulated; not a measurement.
{"formula": "GaSb", "space_group": "P6_3mc", "property": "point defect", "of": {"defect": "interstitial H"}, "method": {"name": "HSE06 supercell at one k-point, with the atoms held where r²SCAN+rVV10 left them after a search in PBEsol, and corrected for its size", "program": "VASP 6.6.1, with our DFT code for the band gap and the permittivities, and pydefect 0.10.1 for the correction", "known_error": "Hydrogen's levels were 0.09 eV from measured ones on average in eight semiconductors."}, "notes": ["Charges from +1 to −1 were calculated, in a supercell of 48 atoms whose images lie 11.2 Å apart. There, at one mean-value k-point, away from Γ, VASP relaxed twelve defect structures with PBEsol, and then, with r²SCAN+rVV10, the best at each charge that the defect held. A relaxation stops, often at its first step in the second functional, once it is predicted to gain under 4 meV more in the first or 8 meV in the second, and that gain is counted. One that runs out of steps may have up to 50 meV left. The size correction (after Kumagai and Oba) uses a static permittivity of 14.8 to 15.3 by axis. Across a direct gap of only 0.45 eV that permittivity may be too large, and so the correction too small.", "Only the nearest neighbours are listed, so longer bonds may be left out.", "The remaining notes are on the crystal's structure and ground state.", "The ground state's two gaps alone don't show whether spin–orbit coupling has inverted the bands.", "With spin–orbit coupling a gap in r²SCAN+rVV10 is usually too narrow, unless the bands are inverted, so it needn't be nearer the real one than the gap without."], "caution": "The crystal's structure or ground state is in some doubt; see the notes after the results.", "values": {"host_band_gap_eV": 0.74, "stable_charges": [1, -1], "transition_levels": [{"charges": "+1/-1", "above_valence_band_eV": 0.3, "below_conduction_band_eV": 0.44}]}, "structure": {"cell": {"a": 4.301, "c": 7.094}, "sites": [["Ga", "2b", "1/3", "2/3", 0], ["Sb", "2b", "1/3", "2/3", 0.3737]], "relaxed_in": "r²SCAN+rVV10", "starting_structure": "a calculated one from the Materials Project"}, "ground_state": {"method": "r²SCAN+rVV10", "program": "our DFT code", "energy_above_hull_meV_per_atom": 12, "magnetic_order": "none"}, "notes_on_the_results": {"notes": ["VASP then ran HSE06 on three of the defect's structures and on the perfect cell, with the atoms held. Those are the states that were stable in r²SCAN or might become so, and the hybrid hasn't tested any other charge. The valence-band top is the perfect cell's highest level, moved by r²SCAN's step from its k-point to the true top, and the gap of 0.7 eV is HSE06's by our DFT code. These values leave out spin–orbit coupling, which narrows the ground state's gap by 0.23 eV.", "As the Fermi level rises through the gap, the defect's charge goes from +1 to −1. (+1/−1) lies 0.30 eV above the valence-band top and 0.44 eV below the conduction-band bottom. It takes more than one electron at once (negative U), and there the charge 0 lies 0.28 eV higher by a hydrogen-like estimate.", "Counting from the valence-band top, the study from r²SCAN+rVV10's energies, in the same gap, has (+1/−1) at 0.13 eV.", "At a charge of +1, it has 1 Sb at 1.74 Å and 1 Ga at 1.77 Å. At a charge of −1, it has 1 Ga at 1.63 Å, and one Ga atom has moved 1.1 Å towards it.", "The remaining notes are on the crystal's structure and ground state.", "The crystal lies 12 meV per atom above another structure of this formula, one from the Materials Project in space group F-43m.", "In r²SCAN+rVV10, a gap as narrow as this crystal's is often half the real one, or less."]}, "run_times": {"this_property": ["Our DFT code, r²SCAN single point, 2 runs (4 atoms): 6 s (108 k-points) and 9 s (486 k-points) on 4 vCPUs.", "Our DFT code, r²SCAN single point with band energies, 2 runs (4 atoms, 245 k-points): 7 s (bands at 15 k-points) and 12 s (bands at 112 k-points) on 4 vCPUs (Intel Xeon).", "Our DFT code, HSE06 single point with band energies (4 atoms, 196 k-points, bands at 2 k-points): 27 s on 16 vCPUs (AMD EPYC).", "Our DFT code, r²SCAN single point with band energies (4 atoms, 196 k-points, bands at 4 k-points): 6 s on 4 vCPUs (AMD EPYC).", "Our DFT code, r²SCAN DFPT Γ-point phonons, permittivity and Born charges with their ground state (4 atoms, 486 k-points, 1,568-point k-mesh for the density and further k-points of its own for the field's response): 68 s on 16 vCPUs (AMD EPYC).", "pydefect, finite-size charge corrections, 14 runs: 2 to 3 s each on 4 vCPUs (AMD EPYC), summing to 34 s.", "Its runs, timed or not, include those on the perfect crystal, and the semilocal search for the defect's structures."]}}